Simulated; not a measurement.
{"material": "A free film of tetragonal (P4₂/nmc) HfO2 with (110) faces, 12 layers of cations thick, at its crystal's own lattice, bare", "series": ["A free film of tetragonal (P4₂/nmc) HfO2 with (110) faces, at its crystal's own lattice, bare. What changes is the thickness.", "A free film of HfO2 with faces that come from the fluorite cube's {100}, 12 layers of cations thick, at its crystal's own lattice, bare. What changes is the phase and its face.", "A free film of a compound in the phase tetragonal (P4₂/nmc) with (110) faces, 12 layers of cations thick, at its crystal's own lattice, bare. What changes is the compound."], "method": "Plane-wave PAW DFT in VASP 6.6.1, with static nuclei and a 600 eV cutoff, on a neutral periodic film of Hf24O48 with 14 Å of vacuum and a dipole correction. It was cut from the crystal's r²SCAN+rVV10 structure (indexed on a cell of 3.565, 3.565 and 5.157 Å at 90.0°, 90.0° and 90.0°), with a face of 5.042 × 5.157 Å at 90.0°. Energies are on a 2×2 k-mesh that is shifted off Γ. Levels are on a 2×2 one with Γ, which can miss a band's edge, and so are HSE06's energies, as differences from r²SCAN+rVV10's. One-shot HSE06 is HSE06's energy and levels on r²SCAN+rVV10's orbitals, without self-consistency. There is no vibrational energy, substrate or electrode. The learned potential PET-MAD, with an electrostatic term of ours, relaxed 145 arrangements of a face on 1 cut between the layers of cations, with the inside held, and then 23 whole films. It also relaxed 27 starts made from the forms that like films take at another thickness or strain, in a smaller cell or in a like compound. With steps from PET-MAD, r²SCAN+rVV10 relaxed 5 structures, and this is the lowest that keeps the phase. The others ended -0.12, -0.25, -1.37 and -3.12 eV from it. No larger cell was searched, and no other phase unless this film or a like one fell into it. Every atom was free, with no symmetry. The other functionals' values are single points on that structure and on its crystal's. By our own marks, a film keeps its phase if at most a twentieth of its middle layers' bonds break, as few are new, and as vectors they lie within 0.3 Å of the crystal's on average, and keep 40% of the differences between their lengths. A bond that moves by over 1.2 Å counts as broken. Though they pass these marks, we count 2 of its relaxed structures as having left the phase, since another phase seems to have grown in from a face: in a layer over 4.8 Å deep, a bond is broken for each cation, and the bonds lie over 0.3 Å from the crystal's on average.", "known_errors": ["r²SCAN+rVV10's bare surface energies, as means over Wulff shapes, against 17 measured on oxides, nearly all by calorimetry on powders: 28% off on average (our mark is 25%), and 7 are too large in size; the changes between them are 79% off (mark 50%), and 37 of 49 go the right way. This missed our marks. The measurements disagree too: monoclinic ZrO2 has 3.45 J/m² by its heat of solution (Radha et al., 2009), and 1.93 by that of adsorbing water (Drazin and Castro, 2015).", "r²SCAN+rVV10's shifts of the outer atoms, against 18 from diffraction on TiO2, Al2O3, MgO and ZnO: 64% off on average (our mark is 40%), and 12 are too large in size; 16 of 18 have the right sign. This missed our marks.", "The crystals' ionisation energies in HSE06, one-shot or self-consistent, against 9 from photoemission on oxides and GaN: 7% off on average (our mark is 10%), and 3 are too large in size; the changes between them are 71% off (mark 50%), and 24 of 27 go the right way. This missed our marks.", "A search with twice the effort, from another seed, found a lower form, by over 0.02 J/m², in 0 of 40 bare films that keep their phase. The largest gain was 0.00 J/m², or 0% of their mean surface energy.", "The records give the forms so found, but a film with no such start may have missed as much.", "In PBEsol, Quantum ESPRESSO's energies for each area differ from VASP's by 1.1% on average, in 82 of our bare films.", "On average over the 348 of our bare HfO2 films that had both, one-shot HSE06 differs from self-consistent HSE06 by 0.3% in the energy for each area, +0.05 eV (+0.6%) in the ionisation energy and +0.13 eV (+2.5%) in the gap.", "Another code, our DFT code, with its own PAW files, puts the polar, antipolar and tetragonal crystals' r²SCAN+rVV10 energies over the monoclinic's within 2.1 meV per cation of VASP's, and within 3.5%."], "doubts": ["Some of these results are doubtful; see the notes after them."], "thickness_at_the_crystal's_density_nm": 3.03, "r²SCAN+rVV10_phase": "Of the 80 bonds that its middle has as cut, it has broken 0, and it has made 0 new. As vectors they lie 0.09 Å from the crystal's, and have 92% of the differences between their lengths. The coordination there is 6.8. So it keeps its phase. It is only metastable, as another film that was found lies 3.12 eV a cell (130 meV per cation) lower in r²SCAN+rVV10, at the same lattice. Of the 80 bonds that that one's middle has as cut, it has broken 19, and it has made 0 new. As vectors they lie 0.83 Å from the crystal's, and have 72% of the differences between their lengths. The coordination there is 6.7. So it has left its phase, as it was cut. Of the compound's crystals that we calculated, each turned and strained to fit, the nearest to its middle is monoclinic (P2₁/c), with the atoms a root-mean-square 0.02 Å off, and the next is polar orthorhombic (Pca2₁), at 0.45 Å.", "energies": {"about": "The film's energy over that of its crystal, for the area of its two faces, so it's their mean.", "surface_energy_J_per_m2": {"r²SCAN+rVV10": 2.071, "r²SCAN": 1.749, "PBEsol": 1.693, "LDA": 2.073, "one-shot HSE06": 1.576, "spread_as_percent_of_the_main_value": 24}, "the_compound's_usual_phase": "monoclinic (P2₁/c)", "the_film's_energy_over_that_phase's_crystal_meV_per_cation": {"r²SCAN+rVV10": 407.8, "r²SCAN": 384.0, "PBEsol": 363.7, "LDA": 394.9, "one-shot HSE06": 368.6}, "its_own_crystal's_part_of_that_meV_per_cation": {"r²SCAN+rVV10": 127.8, "r²SCAN": 147.5, "PBEsol": 134.8, "LDA": 114.6, "one-shot HSE06": 155.5}}, "r²SCAN+rVV10_stress": {"about": "The film's stress beyond its crystal's, as the mean of its two faces. It's positive where a face would shrink, and x is along the cell's first axis.", "surface_stress_N_per_m": {"xx": 2.57, "yy": 8.62, "xy": 0.04}}, "levels_eV": {"the_top's_vacuum_over_the_bottom's": {"r²SCAN+rVV10": -0.01, "r²SCAN": -0.01, "PBEsol": -0.01, "LDA": -0.01}, "about_the_edges": "Against the vacuum beside each face. The film's own edges are its last filled and first empty levels, wherever in the film they lie. The crystal's edges are those of the bulk, placed by the mean potential at the middle layers' cations, so they leave out surface states and confinement.", "the_film's_own_edges": {"r²SCAN+rVV10": {"top": {"ionisation_energy": 7.57, "electron_affinity": 3.26}, "bottom": {"ionisation_energy": 7.58, "electron_affinity": 3.26}, "gap": 4.31}, "one-shot HSE06": {"top": {"ionisation_energy": 8.35, "electron_affinity": 2.78}, "bottom": {"ionisation_energy": 8.35, "electron_affinity": 2.79}, "gap": 5.56}}, "the_crystal's_edges": {"r²SCAN+rVV10": {"top": {"ionisation_energy": 8.24, "electron_affinity": 3.07}, "bottom": {"ionisation_energy": 8.24, "electron_affinity": 3.07}, "gap": 5.17}, "one-shot HSE06": {"top": {"ionisation_energy": 8.95, "electron_affinity": 2.6}, "bottom": {"ionisation_energy": 8.95, "electron_affinity": 2.61}, "gap": 6.34}}}, "r²SCAN+rVV10_structure": {"about": "Coordinations are Hoppe's effective ones, with their weighted bond lengths. An anion's charge is Bader's, with its hydrogens'. A face's anions are those down to 1.2 Å under its outer layer of cations.", "space_group_within_0.05_A": "P2", "its_cut_leaves_two_like_faces": true, "the_crystal": {"coordination": 6.8, "bond_A": 2.143, "bader_charge_e": 2.67, "anions": ["8 O on 4 cations at 2.21 Å, -1.33 e"]}, "layers_of_cations_from_the_top": {"coordination": [4.8, 6.1, 6.7, 6.8, 6.8, 6.8, 6.8, 6.8, 6.8, 6.7, 6.1, 4.8], "bond_A": [2.036, 2.108, 2.15, 2.155, 2.149, 2.144, 2.144, 2.149, 2.155, 2.151, 2.109, 2.036], "bader_charge_e": [2.58, 2.65, 2.67, 2.67, 2.67, 2.67, 2.67, 2.67, 2.67, 2.67, 2.65, 2.58]}, "spacings_between_them_A": [2.719, 2.56, 2.549, 2.535, 2.527, 2.525, 2.527, 2.535, 2.549, 2.559, 2.719], "their_changes_from_the_crystal's_percent": [7.9, 1.5, 1.1, 0.5, 0.2, 0.1, 0.2, 0.5, 1.1, 1.5, 7.8], "each_face's_anions_and_any_foreign_ones_inside": {"top": ["2 O on 2 cations at 2.01 Å, -1.27 e", "2 O on 3 cations at 2.08 Å, -1.31 e"], "bottom": ["2 O on 2 cations at 2.01 Å, -1.27 e", "2 O on 3 cations at 2.08 Å, -1.31 e"]}, "cell_A": [[5.042, 0.0, 0.0], [0.0, 5.157, 0.0], [0.0, 0.0, 44.1]], "fractional_positions": {"O": "0.6329 0.3483 0.8412; 0.1319 0.8472 0.8412; 0.6584 0.8199 0.8012; 0.1611 0.3161 0.8006; 0.1962 0.7729 0.7805; 0.6960 0.2762 0.7805; 0.7352 0.7347 0.7372; 0.2338 0.2242 0.7368; 0.2362 0.7221 0.7242; 0.7406 0.2315 0.7240; 0.7594 0.7077 0.6773; 0.2445 0.2586 0.6771; 0.2492 0.7598 0.6678; 0.7581 0.2075 0.6673; 0.7603 0.7745 0.6179; 0.2458 0.1984 0.6178; 0.2475 0.6940 0.6116; 0.7589 0.2796 0.6114; 0.7569 0.6921 0.5588; 0.2489 0.2803 0.5587; 0.2496 0.7869 0.5558; 0.7564 0.1853 0.5557; 0.7529 0.7822 0.5000; 0.2530 0.1905 0.5000; 0.2528 0.6835 0.5000; 0.7530 0.2893 0.5000; 0.7491 0.1853 0.4443; 0.2562 0.7870 0.4442; 0.2566 0.2804 0.4413; 0.7490 0.6922 0.4412; 0.7467 0.2800 0.3886; 0.2582 0.6940 0.3883; 0.2599 0.1984 0.3822; 0.7454 0.7749 0.3821; 0.7475 0.2072 0.3327; 0.2566 0.7601 0.3322; 0.2612 0.2590 0.3229; 0.7461 0.7075 0.3227; 0.7644 0.2326 0.2760; 0.2684 0.7232 0.2757; 0.2712 0.2253 0.2632; 0.7693 0.7362 0.2628; 0.8092 0.2772 0.2195; 0.3089 0.7739 0.2195; 0.3439 0.3170 0.1993; 0.8465 0.8207 0.1988; 0.3729 0.8479 0.1588; 0.8720 0.3489 0.1588", "Hf": "0.8746 0.1039 0.8209; 0.3735 0.6026 0.8209; 0.4915 0.9812 0.7596; 0.9927 0.4796 0.7589; 0.4979 0.4882 0.7019; 0.9996 0.9878 0.7004; 0.0016 0.4852 0.6434; 0.5010 0.9847 0.6433; 0.0024 0.9864 0.5864; 0.5023 0.4865 0.5854; 0.0027 0.4863 0.5292; 0.5027 0.9862 0.5280; 0.0030 0.9863 0.4719; 0.5030 0.4863 0.4708; 0.0034 0.4867 0.4145; 0.5033 0.9865 0.4136; 0.0049 0.9848 0.3566; 0.5041 0.4853 0.3565; 0.5062 0.9879 0.2995; 0.0079 0.4883 0.2980; 0.5124 0.4806 0.2411; 0.0136 0.9822 0.2404; 0.1312 0.6033 0.1791; 0.6301 0.1045 0.1791"}}, "notes_on_the_results": {"doubts": ["Any faces with which it leaves its phase are passed over, so its faces needn't be those that it has at other thicknesses.", "No barrier towards the lower film was calculated, so this one may only rest on a shoulder on the way there."]}, "run_times": ["a crystal's r²SCAN+rVV10 relaxation in VASP, with steps from PET-MAD, 6 runs (12 atoms): 264 to 519 s each on 8 vCPUs (AMD EPYC).", "a search of the faces with the learned potential PET-MAD, 2 runs (72 atoms): 398 to 792 s each on 16 vCPUs (AMD EPYC, Intel Xeon).", "a film's r²SCAN+rVV10 relaxation in VASP, with steps from PET-MAD, 10 runs (72 atoms): 615 to 2,867 s each on 32 vCPUs (AMD EPYC, Intel Xeon).", "relaxations with the learned potential PET-MAD, 4 runs (72 atoms): 202 to 277 s each on 8 vCPUs (AMD EPYC, Intel Xeon).", "a film's single points in VASP, in r²SCAN+rVV10, r²SCAN, PBEsol and the LDA, with Bader's charges by critic2 (72 atoms): 2,038 s on 32 vCPUs (AMD EPYC).", "a film's one-shot HSE06 single point in VASP, after one in r²SCAN+rVV10 (72 atoms): 1,307 s on 16 vCPUs (AMD EPYC).", "a crystal's single points in VASP, in r²SCAN+rVV10, r²SCAN, PBEsol and the LDA, with Bader's charges by critic2, 2 runs (12 atoms): 212 to 288 s each on 8 vCPUs (AMD EPYC).", "a crystal's one-shot HSE06 single point in VASP, after one in r²SCAN+rVV10, 3 runs (12 atoms): 132 to 157 s each on 8 vCPUs (AMD EPYC).", "a crystal's r²SCAN+rVV10 relaxation in VASP, with steps from PET-MAD, 3 runs (12 to 24 atoms): 415 to 482 s each on 16 vCPUs (AMD EPYC).", "a crystal's single points in VASP, in r²SCAN+rVV10, r²SCAN, PBEsol and the LDA, with Bader's charges by critic2 (12 atoms): 176 s on 16 vCPUs (AMD EPYC)."]}